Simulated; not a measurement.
{"formula": "AgCd2GaS4", "space_group": "Pmn2_1", "property": "an insulator's quasiparticle gap, as photoemission measures it", "method": {"name": "G₀W₀, starting from the crystal as relaxed in r²SCAN", "program": "dft", "settings": {"start": "r²SCAN"}, "as_run": ["G₀W₀ from r²SCAN, by the DFT code, on the structure that r²SCAN relaxed in the DFT code, with the screening's full dependence on frequency and without spin–orbit coupling or phonons."], "by_quantity": ["band gap, least direct gap: G₀W₀ from r²SCAN"], "in_general": "One step of many-body perturbation theory corrects a starting functional's band edges for screened exchange and correlation. Excitons, phonons and spin–orbit coupling, which usually lower absorption edges, are left out. Started from r²SCAN it averaged 0.1 eV above 24 simple solids' measured gaps, and started from HSE06 0.3, scattering by 0.2. Those tests extrapolated the basis, where this calculation takes the DFT code's correction for it, and their errors needn't hold where compact d or f levels form a band edge. The DFT code calculates the quasiparticle levels. Our own scripts extrapolate them in k-points, apply the DFT code's correction for the incomplete basis, interpolate the corrections onto the crystal's denser bands, and for heavy atoms may estimate spin–orbit coupling from its effect in r²SCAN."}, "notes": ["G₀W₀ from r²SCAN, by the DFT code, on the structure that r²SCAN relaxed in the DFT code, with the screening's full dependence on frequency and without spin–orbit coupling or phonons."], "caution": "Some of these results are doubtful; see the notes after them.", "structure": {"cell": {"a": 8.178, "b": 6.926, "c": 6.631}, "sites": [["Ag", "2a", 0, 0.1596, 0], ["Cd", "4b", 0.2472, 0.3239, 0.496], ["Ga", "2a", 0, 0.8228, 0.4998], ["S", "2a", 0, 0.1338, 0.6146], ["S", "2a", 0, 0.8201, 0.1557], ["S", "4b", 0.2324, 0.6749, 0.6125]], "relaxed_in": "r²SCAN", "starting_structure": "a measured one from the Crystallography Open Database"}, "values": {"band_gap_by_G₀W₀_from_r²SCAN_in_eV": 2.59, "least_direct_gap_by_G₀W₀_from_r²SCAN_in_eV": 2.59, "excess_of_the_least_direct_gap_over_the_band_gap_by_G₀W₀_from_r²SCAN_in_eV": 0}, "notes_on_the_results": {"notes": ["Band gap by G₀W₀: 2.59 eV, direct, at Γ.", "In r²SCAN, G₀W₀'s two edge states lie 1.59 eV apart. With bare exact exchange in place of r²SCAN's exchange and correlation they would lie 8.5 eV apart, so screening takes back 5.9 eV. The quasiparticles' weights Z are 0.76 at the top and 0.80 at the bottom.", "Convergence: 16 k-points, with the screening and the empty bands cut off at 100 eV, give an unconverged 2.21 eV between the final edge states. Extrapolating the mesh, from 8 and 16 points, changes that by +0.07 eV. The DFT code's own correction for the incomplete basis, taken from two further runs on that finer mesh, one without it and one with it and with the program's own choice of bands and screening cutoff, changes those states' separation by +0.31 eV. The numerical error is about ±0.26 eV, mostly from the basis. That error's share from the basis isn't measured for this crystal, but is taken as 40% of the correction, and at least 0.25 eV.", "The compact d levels of Ag converge very slowly with the basis in GW, so where they form a band edge, the gap rests on the DFT code's correction for that basis, and may be off by a few tenths of an eV. Spin–orbit coupling changes r²SCAN's gap by under 0.02 eV."], "on_the_method": {"caveats": ["The compact d levels of Ag converge very slowly with the basis in GW, so where they form a band edge, the gap rests on the DFT code's correction for that basis, and may be off by a few tenths of an eV.", "The numerical error is about ±0.26 eV, mostly from the basis. That error's share from the basis isn't measured for this crystal, but is taken as 40% of the correction, and at least 0.25 eV."], "uncertainty_of_the_calculation": {"band gap": "0.26 eV"}}}, "run_times": {"this_calculation": ["G₀W₀@r²SCAN quasiparticle energies with their ground state (16 atoms, 8 k-points, 949 bands, 100 eV screening cutoff): 89 s on 4 vCPUs (Intel Xeon).", "G₀W₀@r²SCAN quasiparticle energies with their ground state (16 atoms, 16 k-points, 949 bands, 100 eV screening cutoff): 2.5 min on 16 vCPUs (Intel Xeon).", "G₀W₀@r²SCAN quasiparticle energies without the basis correction, with their ground state (16 atoms, 16 k-points, 949 bands, 100 eV screening cutoff): 2.1 min on 4 vCPUs (Intel Xeon).", "G₀W₀@r²SCAN quasiparticle energies with the basis correction, with their ground state (16 atoms, 16 k-points, 569 bands, 101 eV screening cutoff): 1.8 min on 4 vCPUs (Intel Xeon).", "r²SCAN single point with band energies (16 atoms, 36 k-points, bands at 2 k-points): 20 s on 4 vCPUs (Intel Xeon).", "r²SCAN+SOC single point with band energies (16 atoms, 36 k-points, with a search for the band edges over many further k-points): 41 s on 16 vCPUs (Intel Xeon).", "Together these used 75 vCPU-minutes."]}}